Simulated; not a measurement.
{"formula": "Hf2NbAu", "space_group": "P4/mmm", "property": "orbital make-up of the electronic states", "method": {"name": "r²SCAN, with Löwdin's projections of the states", "program": "our DFT code", "known_error": "In our tests on 61 crystals, our DFT code and VASP agreed within 0.05 eV on a centre and 1 point on a share nine times in ten, but another choice of orbitals often changes a share by 10 to 60% of itself, and typically moves a centre by 0.1 eV, or by 0.3 for an early metal's d and 0.7 for a metal's p."}, "notes": ["Our DFT code projects the states on free atoms' orbitals, made orthogonal by Löwdin's method, and our own script averages over energy, so counts and shares are approximate.", "A shell's centre is the mean energy of the middle 80% of its filled states, over all its element's atoms, and its marks are the means around their 10% and 90% points. Its count includes its share of the bonds, so a formally empty shell has one too.", "Energies are from the Fermi level, and states are counted down to −12 eV, or −17 for Hf 5d and Nb 4d. A shell may have gaps between its marks, so its centre is a mean and needn't be a level. Weight in a distant band can pull a mark far out, and the centre too.", "Densities of states are of both spins, and are converged to about 5%, except beside narrow peaks and in dips. Those at the Fermi level are averaged over about 0.1 eV, so beside a steep edge they take in its tail.", "The rest of the states lies in shells that aren't named, such as most elements' outer s, or in no orbital, as between the atoms. Most metals' empty p shells aren't projected on, so their neighbours' counts and shares take in part of that weight.", "These states are calculated without spin–orbit coupling, which would split Au 5d and Hf 5d."], "values": {"filled_shells": {"Hf 5d": {"electrons_per_atom": 3.0, "centre_eV": -1.89, "lower_mark_eV": -5.4, "upper_mark_eV": -0.3}, "Nb 4d": {"electrons_per_atom": 4.4, "centre_eV": -1.41, "lower_mark_eV": -3.1, "upper_mark_eV": -0.3}, "Au 5d": {"electrons_per_atom": 9.5, "centre_eV": -5.49, "lower_mark_eV": -6.2, "upper_mark_eV": -4.1}}, "states_at_the_fermi_level_per_eV_per_atom": 0.88, "mean_states_per_eV_per_atom_in_ranges_from_the_fermi_level": {"−1.5 to 0 eV": 1.04, "−0.3 to 0 eV": 1.03, "0 to 0.3 eV": 0.87, "0 to 1.5 eV": 0.69}, "shares_at_the_fermi_level_percent": {"Hf 5d": 49, "Nb 4d": 30, "Au 5d": 4, "the rest": 17}, "states_at_the_fermi_level_per_eV_per_atom_of_its_element": {"Hf 5d": 0.86, "Nb 4d": 1.06, "Au 5d": 0.13}}, "structure": {"cell": {"a": 3.41, "c": 6.703}, "sites": [["Hf", "2g", 0, 0, 0.2444], ["Nb", "1c", 0.5, 0.5, 0], ["Au", "1d", 0.5, 0.5, 0.5]], "relaxed_in": "r²SCAN", "starting_structure": "a calculated one from the Alexandria database"}, "ground_state": {"method": "r²SCAN", "program": "our DFT code", "energy_above_hull_meV_per_atom": 58, "magnetic_order": "none"}, "notes_on_the_results": {"notes": ["Within 1.5 eV of the Fermi level the density of states, per eV and atom and averaged over about 0.1 eV, is highest (1.31) at −0.65 eV. It stays above half of that from −2.03 to +0.93 eV, which reaches beyond those 1.5 eV. Within 1.5 eV of the Fermi level it is lowest (0.23) at +1.40 eV."]}, "run_times": {"this_property": ["Our DFT code, r²SCAN single point with density of states (4 atoms, 600 k-points, 3,610-point k-mesh for the density of states): 28 s on 4 vCPUs (AMD EPYC)."]}}